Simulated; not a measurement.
{"formula": "LiRuAs", "space_group": "P4/nmm", "property": "optical response and colour of a metal", "method": {"name": "r²SCAN", "program": "dft", "known_error": "In our tests on 21 metals, its reflectance near 633 nm missed the measured one by 4 percentage points in the median, but by 19 to 28 in copper, TiN and AuAl₂, and in an earlier test by 38 in VN."}, "notes": ["The spectrum is that of independent particles, without local fields or spin–orbit coupling. The free electrons' damping isn't calculated, but taken as 0.1 eV. The transitions between bands are smeared by 0.1 eV, and their lifetimes, which would smooth peaks and dips, are left out.", "A reflectance is a flat surface's at normal incidence, and the colour is that of its mirror reflection in daylight. They and ε are means over polarisations. The film is free-standing and has that mean ε, and the sunlight is AM1.5G. The sphere is far smaller than the wavelength, and a value for a range is a mean over photon energy.", "The lowest plasmon is taken as the first energy at which ε₁ rises through zero with an ε₂ under 2, or under 5 if that zero is sharp. The strongest peak of energy loss can lie far higher. Over 8 eV ε₁ often grazes zero, so the plasmon can be many eV wide, and another zero could have counted. Its energy hasn't been tested against measurement."], "structure": {"origin_choice": 2, "cell": {"a": 4.031, "c": 6.055}, "sites": [["Li", "2c", 0.25, 0.25, 0.3329], ["Ru", "2a", 0.75, 0.25, 0], ["As", "2c", 0.25, 0.25, 0.7742]], "relaxed_in": "r²SCAN", "starting_structure": "a calculated one, made by putting other elements into a structure from the Materials Project or the Crystallography Open Database and relaxing it with the learned potential PET-OMat"}, "values": {"unscreened_plasma_energy_of_free_electrons_eV": 3.15, "least_unscreened_plasma_energy_over_polarisations_eV": 1.02, "polarisation_of_plasmon_and_onset": "across c", "lowest_plasmon_eV": 20.06, "interband_onset_eV": null, "reflectance_percent": {"450 nm": 50, "550 nm": 51, "633 nm": 46, "650 nm": 45}, "permittivity_at_633_nm": {"ε1": 16, "ε2": 16}, "interband_ε2": {"0.5 eV": 7.5, "0.75 eV": 8.3, "1 eV": 8.6, "1.25 eV": 9.0, "1.5 eV": 7.0, "2 eV": 17, "3 eV": 10, "5 eV": 6.1}, "colour_CIELAB": {"L*": 76, "a*": -5, "b*": 1, "C*": 5}, "sunlight_absorbed_by_an_opaque_piece_percent": 56, "daylight_through_a_10_nm_film_percent": 21, "width_of_hyperbolic_range_eV": 0.21, "absorption_of_a_small_sphere_in_water_um2_per_um3": {"400 to 700 nm": 14, "700 to 1350 nm": 4.2}, "mean_interband_ε2_from_800_to_2500_nm": 8.2}, "ground_state": {"method": "r²SCAN", "program": "dft", "energy_above_hull_meV_per_atom": 0, "magnetic_order": "none"}, "notes_on_the_results": {"notes": ["The free electrons' plasma energy is 3.15 eV (3.8 across c and 1.0 along c). The plasmon is given for light polarised across c, where the crystal conducts best. That polarisation's ε₁ first rises through zero at 0.87 eV, but with an ε₂ of 13 that is too damped to count as a plasmon. The lowest zero that is sharp, or has little loss, is the plasmon at 20.06 eV. By axis, the lowest plasmons are: none under 8 eV (a zero at 0.87 eV is too damped) across c and 2.89 eV (a zero at 0.30 eV is too damped) along c.", "Up to 8 eV, the mean ε₂ of the transitions between bands has local peaks of 23 at 2.4 eV and 7.5 at 5.8 eV. For light polarised across c, the ε₂ of the transitions between bands is already over 1 at 0.3 eV, the lowest energy that is looked at, so no onset is given. A clear window, in which it stays under 1 just above the plasmon, is looked for only where the plasmon lies under 5 eV.", "At 633 nm, by axis, ε is 16 + 21i across c and 16 + 5.4i along c. Depending on the polarisation, it reflects 50% across c and 37% along c, a contrast of 13 points.", "Between 0.5 and 5 eV, a small sphere of it in water absorbs with its most prominent peak at 2.84 eV, where its cross-section for each volume is 29 μm² per μm³ and ε is −0.74 + 4.3i for the polarisation that absorbs most. By 5 eV that cross-section has risen further, to 67. The sphere's plasmon needs ε₁ near −3.5 and a small ε₂.", "From 0.39 eV to 0.60 eV the crystal is hyperbolic: ε₁ is negative for one polarisation and positive for another, and in both larger in size than ε₂. The loss matters least at 0.42 eV, where ε is −58 + 31i across c and 4.8 + 2.4i along c. Its lower end is set by the positive ε₁, and just beyond it ε is 3.3 + 3.4i along c. Its upper end is set by the negative ε₁, and just beyond it ε is −17 + 18i across c."]}, "run_times": {"this_property": ["r²SCAN single point with independent-particle optics (6 atoms, 640 k-points, 320-point k-mesh for the optics, 76 bands, k·p interpolation between the k-points): 22 s on 4 vCPUs (AMD EPYC)."]}}